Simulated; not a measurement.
{"formula": "V2Ir2Pd", "space_group": "P4/mbm", "property": "Mössbauer parameters", "of": {"nucleus": "193Ir"}, "method": {"name": "r²SCAN", "program": "dft", "known_error": "These runs use's own PAW data, which differ from the ground state's."}, "notes": ["Spin–orbit coupling is left out, which can move the gradients at and beside Ir. In our tests it moved some heavy elements' by next to nothing, and Bi's in Bi₂Se₃ by over half."], "structure": {"cell": {"a": 7.21, "c": 2.785}, "sites": [["V", "4g", 0.1628, 0.6628, 0], ["Ir", "4h", 0.3643, 0.8643, 0.5], ["Pd", "2b", 0, 0, 0.5]], "relaxed_in": "r²SCAN", "starting_structure": "a calculated one from the Alexandria database"}, "values": {"sites": {"Ir": {"isomer_shift_mm_per_s": 1.88, "quadrupole_splitting_mm_per_s": -0.68, "Vzz_1e21_V_per_m2": -4.34, "asymmetry": 0.26, "Vzz_axis": "along c"}}}, "ground_state": {"method": "r²SCAN", "program": "dft", "energy_above_hull_meV_per_atom": 100, "magnetic_order": "none"}, "notes_on_the_results": {"notes": ["The parameters are for atoms at rest. Velocities are for the γ ray of 73 keV. The splitting has the sign of eQVzz, for the ground level's tabulated quadrupole moment Q of +751 mb (Stone, IAEA, INDC(NDS)-0833, 2021).", "By Löwdin's projections in the DFT code, Ir's d orbitals hold 7.92 electrons, and dxy + dx²−y² − (dxz + dyz)/2 − dz² is +0.08, with z along the axis of Vzz. These counts move charge from anions to cations, so they compare only between sites with like neighbours, and to about 0.03 electron. A positive imbalance makes Vzz more positive, but uneven p orbitals, which aren't counted, often outweigh it.", "The isomer shift is against Ir metal, from the density at the nucleus by a straight line that is fitted to the measured shifts of 7 sites. So few sites make the known error itself unsure, and five of them are complex ions, which we calculated in salts of our own choice."]}, "run_times": {"this_property": ["r²SCAN single point with electric field gradients (10 atoms, 2,560 k-points): 2.9 min on 4 vCPUs (Intel Xeon).", "r²SCAN single point with electric field gradients on a coarser k-mesh as a check (10 atoms, 1,274 k-points): 30 s on 4 vCPUs (Intel Xeon).", "r²SCAN single point (10 atoms, 600 k-points): 51 s on 4 vCPUs (Intel Xeon).", "Together these used 17 vCPU-minutes."]}}